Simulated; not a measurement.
{"material": "amorphous Sn₆₃Zn₃₇ oxide", "nominal_atomic_percent": {"O": 61.98, "Sn": 23.95, "Zn": 14.07}, "how_its_cells_were_made": "The learned potential PET-MAD-S 1.6 cooled 6 melts of about 100 atoms (starting temperature 3300 to 3400 K) at 72 to 76 K/ps, with its pressure corrected to DFT's, to 45% of their starting temperature, and then to 300 K in a few ps. VASP, in r²SCAN+rVV10 without spin, then relaxed each glass's atoms and volume at 0 K. Springs kept the hot anions from pairing. So fast a quench leaves more disorder than a real glass has, and the composition may really crystallise or unmix.", "cells": 6, "density": {"method": "The volume that VASP's r²SCAN+rVV10 gave after the learned potential's quench.", "known_error": "It was 4% from the measured density (root mean square) in 45 oxide glasses and dense films.", "g_per_cm3": 6.3}, "thermal_conductivity": {"method": "Calculated by the harmonic theory of Allen and Feldman, in r²SCAN+rVV10 without spin, by our plane-wave PAW DFT code. That relaxed each cell's atoms again at its volume, to 0.003 eV/Å, and found its force constants by perturbation theory, at 500 eV and Γ. They were interpolated to 4×4×4 wavevectors, with the long-ranged forces of the Born charges. A mode's diffusivity sums its couplings to the others by the heat flux, and we gave that sum's delta function a Gaussian's standard deviation of 1 to 1.1 meV, which is four spacings of the lower half of the modes. The modes have Bose–Einstein statistics, and the structure is frozen at every temperature. Anharmonicity, the long free paths of sound waves, any electrons' heat and a film's interfaces are left out.", "known_error": "It usually reads low, and it failed its check on films. For about 55 bulk oxide glasses at room temperature, it gave a median 0.8 of the measured value, and 0.65 to 1.1 for eight in ten. About a quarter of those were measured as diffusivities, which we multiplied by our own heat capacities. For 19 oxide and nitride films the median was 0.8 too, but that range was 0.5 to 1.6, and it predicted the changes between one laboratory's films no better than assuming none. In–Zn and In–Ga–Zn oxides read 0.45 to 0.75, and no oxide of Hf or Zr could be checked. Other temperatures are nearly unchecked, and the cold values can be much lower still, as Si₃N₄'s was at 100 K.", "numerical_tests": "In tests on three to fourteen oxide cells each, other k-points, a higher cutoff or HSE06 moved the value at 300 K by under 2%. Twice the atoms moved Al₂O₃'s by 2%, and SiO₂'s by −1 ± 8%. VASP's force constants, with our own sum, agreed within 3% in two cells.", "at_300_k_w_per_m_k": 0.804, "its_standard_error_over_the_cells": 0.01, "by_cell_at_300_k_w_per_m_k": {"1": 0.807, "2": 0.789, "3": 0.846, "4": 0.814, "5": 0.757, "6": 0.812}, "thermal_diffusivity_at_300_k_mm2_per_s": 0.317, "by_temperature_w_per_m_k": {"100 K": 0.442, "150 K": 0.586, "200 K": 0.686, "250 K": 0.756, "300 K": 0.804, "400 K": 0.864, "500 K": 0.896, "600 K": 0.915}}, "minimum_thermal_conductivity": {"method": "Cahill and Pohl's formula, for comparison, with the speeds of sound from Voigt's averages of VASP's r²SCAN+rVV10 elastic constants. For those a learned potential proposed how the ions follow a strain.", "known_error": "For about 75 oxides and nitrides, the value at 300 K was a median 1.0 times the measured one, and 0.7 to 1.6 for eight in ten. Such cells' Young's moduli average about a fifth under the measured ones, so the speeds are probably a tenth low.", "longitudinal_and_transverse_speeds_km_per_s": [5.11, 2.66], "at_300_k_w_per_m_k": 0.96, "at_high_temperature_w_per_m_k": 1.1}, "thermodynamics": {"method": "Our harmonic sums over the same r²SCAN+rVV10 modes of our DFT code, at constant volume.", "known_error": "They weren't checked against measurements. They leave out anharmonicity, expansion, the glass transition and the configurational entropy.", "heat_capacity_j_per_g_k": {"100 K": 0.175, "150 K": 0.257, "200 K": 0.321, "250 K": 0.368, "300 K": 0.403, "400 K": 0.447, "500 K": 0.471, "600 K": 0.486}, "vibrational_entropy_at_300_k_j_per_k_and_mole_of_atoms": 20.7, "zero_point_energy_mev_per_atom": 65.6}, "vibrations": {"method": "Our sums over the same harmonic r²SCAN+rVV10 modes and Allen–Feldman diffusivities of our DFT code, with the cells pooled. A participation ratio is 1 where all atoms share a mode's energy equally.", "known_error": "They weren't checked against measurements. In four cells of various glasses, VASP's wavenumbers agreed within about 5 cm⁻¹ (root mean square). So small a cell describes the lowest band poorly, and overstates a localised mode's participation ratio.", "columns": ["per cent of the modes", "their mean diffusivity in mm²/s", "per cent of the conductivity at 300 K", "their mean participation ratio at Γ", "per cent of the infrared intensity at Γ, by the Born charges of every cell"], "by_wavenumber_per_cm": {"0 to 50": [1.4, 0.956, 5.6, 0.19, 0.1], "50 to 100": [8.2, 0.48, 16.0, 0.27, 1.2], "100 to 150": [11.3, 0.406, 18.3, 0.31, 2.3], "150 to 200": [9.8, 0.389, 14.8, 0.37, 3.9], "200 to 250": [9.2, 0.318, 10.9, 0.39, 5.8], "250 to 300": [8.0, 0.233, 6.7, 0.38, 7.9], "300 to 350": [6.2, 0.2, 4.2, 0.31, 10.3], "350 to 400": [5.6, 0.201, 3.5, 0.25, 10.9], "400 to 450": [5.9, 0.234, 4.1, 0.25, 12.0], "450 to 500": [6.4, 0.261, 4.6, 0.27, 13.3], "500 to 550": [6.3, 0.249, 3.9, 0.27, 9.6], "550 to 600": [5.9, 0.231, 3.1, 0.23, 8.0], "600 to 650": [5.0, 0.204, 2.1, 0.2, 5.2], "650 to 700": [5.0, 0.166, 1.5, 0.17, 4.8], "700 to 750": [3.4, 0.1, 0.6, 0.1, 3.0], "750 to 800": [1.8, 0.05, 0.1, 0.06, 1.3], "800 to 850": [0.5, 0.013, 0.0, 0.03, 0.3], "850 to 900": [0.1, 0.001, 0.0, 0.02, 0.1]}}, "dielectric_response": {"method": "Perturbation theory in r²SCAN+rVV10 by our DFT code, on a shifted 2×2×2 mesh, with the ions' part from the harmonic modes at Γ. One soft mode can dominate that part in a cell, so these are medians over every cell.", "known_error": "These weren't themselves checked against measurements. In 356 oxide cells both constants were a median 2% above those of a method in VASP, whose static constant erred by about 25% against measured oxides. That one was 1.6 to 1.8 times too high for five of nine films with much La or Zr, and only 0.4 to 0.6 of the four highest measured constants, those of Nb₂O₅, SrTa₂O₆, LaLuO₃ and a bismuth borate.", "electronic_dielectric_constant": 4.25, "static_dielectric_constant": 14.3, "mean_born_charges_e": {"O": -2.06, "Sn": 4.04, "Zn": 2.23}}, "run_times": ["r²SCAN+rVV10 relaxation, perturbation theory with a field and Allen–Feldman sums in our DFT code, 6 runs (100 atoms): 632 to 788 s each on 16 vCPUs (AMD EPYC)."]}